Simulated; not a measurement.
{"formula": "RbHgIrF6", "space_group": "P312", "property": "spin–orbit splittings at the band edges", "method": {"name": "r²SCAN with spin–orbit coupling", "program": "dft", "known_error": "In our tests on 11 semiconductors with no atom heavier than tellurium, r²SCAN's split-off energies were typically 5% under the measured ones (in Carrier and Wei, arXiv:cond-mat/0403409), while its gaps are usually too narrow, and its spin splittings have had only one test against measurement (Sakano et al., arXiv:1205.3005)."}, "notes": ["The bands, and so the gap, were made self-consistent with spin–orbit coupling, with no atom moved.", "Coordinates of k are in the reciprocal axes of the conventional cell.", "The remaining notes are on the crystal's structure and ground state.", "In our tests on compounds of Rh, Ir, Pd, Pt or Au with oxygen or a halogen, the gap in r²SCAN was typically 30 to 50% narrower than HSE06's, which may itself be too wide.", "With spin–orbit coupling a gap in r²SCAN is usually too narrow, so it needn't be nearer the real one than the gap without."], "caution": "Some of these results are doubtful; see the notes after them.", "structure": {"cell": {"a": 5.971, "c": 5.59}, "sites": [["Rb", "1a", 0, 0, 0], ["Hg", "1d", "1/3", "2/3", 0.5], ["Ir", "1f", "2/3", "1/3", 0.5], ["F", "6l", 0.386, 0.0447, 0.6865]], "relaxed_in": "r²SCAN", "starting_structure": "a calculated one from the Alexandria database"}, "values": {"r²SCAN_gap_without_the_coupling_eV": 1.11, "r²SCAN_gap_with_the_coupling_eV": 0.73, "valence_top_at": "near k = (0.67, −0.33, 0.33)", "conduction_bottom_at": "near k = (0.02, 0, 0)", "valence_spin_splitting_meV": 160, "conduction_spin_splitting_meV": 10, "conduction_spin_splitting_coefficient_α_eV_Å": 0.2}, "ground_state": {"method": "r²SCAN", "program": "dft", "energy_above_hull_meV_per_atom": 52, "magnetic_order": "none"}, "notes_on_the_results": {"notes": ["r²SCAN's gap with the coupling, 0.73 eV, is well under HSE06's with spin–orbit coupling, 1.75, which can make the spin splittings many times too large.", "Without the coupling, the valence edge at L has three levels within 341 meV. With it, the second pair of levels there lies 668 meV lower than the first, and the third 868 meV lower. The closest fit to one threefold level has a split-off energy of 730 meV, with the reverse of the coupling's sign in p orbitals. That doesn't count as a value, since levels so far apart may be unrelated, and fit by chance.", "Without the coupling, the conduction edge isn't a threefold level that lies clear of the other bands, so it gets no split-off energy.", "Spins at the valence edge: the band's two branches lie 159 meV apart, with their spins along [0 0 1]. The edge is a valley away from the k-points at which time reversal makes them meet, so it has no linear coefficient. Of such points the band comes nearest to the edge at M, 86 meV lower, near which its branches part by 2αk, with α of 0.41 eV Å roughly along [0 1 0], 0.37 along [2 1 0], and next to nothing at right angles to both.", "Spins at the conduction edge: the band's two branches lie 10 meV apart. The edge lies 0.025 Å⁻¹ from Γ, where time reversal makes them meet, and 2.9 meV lower than the band there. Near Γ they part by 2αk, with a linear coefficient α of 0.20 eV Å across [0 0 1] and next to nothing along it. The spins point towards the point or away from it, in a radial pattern. Their component along any one axis makes up at most 50% of their squared length, with each direction of k weighted by its splitting squared. Rashba's pattern makes up 0% of the spins' squared length, with the same weights."]}, "run_times": {"this_property": ["r²SCAN+SOC single point with band energies (9 atoms, 4×4×4 k-mesh, with a search for the band edges over many further k-points): 19 s on 16 vCPUs (Intel Xeon)."]}}